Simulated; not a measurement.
{"formula": "SrCuGe", "space_group": "P-6m2", "property": "relaxed structure and formation energy", "method": {"name": "r²SCAN", "program": "dft", "known_error": "On alloys and other crystals with few anions or none in our tests, it missed measured formation enthalpies by 0.05 eV per atom and volumes by 1.5% on average. Its competing phases and elements may have used any of our builds. Put on one zero, their energies agreed within 0.13 meV per atom in nine of ten, but about one magnetic run in fifty ended in another state."}, "notes": ["A learned potential took the relaxation's first steps, and DFT finished it. No distortion of lower symmetry was looked for, except any that an order of spins or orbitals brings, so the crystal may be unstable against one.", "The hull is built from a list of measured and predicted phases of these elements, in the same method. Most of those were relaxed by a learned potential and then loosely by DFT, which in a few left the potential's cell as it was.", "In our tests the cohesive energies of 22 transition metals missed by 0.4 eV per atom on average, and a compound carries its elements' errors in proportion.", "The states at the Fermi level are averaged over about 0.1 eV.", "The formation energy is relative to fcc Sr (ferromagnetic in r²SCAN, unlike the real metal; the moments lower that metal by about 8 meV per Sr atom), fcc Cu and diamond Ge.", "The relaxed crystal is itself among the listed phases, one from the Materials Project."], "caution": "Some of these results are doubtful; see the notes after them.", "values": {"formation_energy_eV_per_atom": -0.46, "energy_above_hull_meV_per_atom": 21, "cohesive_energy_eV_per_atom": 3.65, "band_gap_eV": 0.0, "states_at_fermi_level_per_eV_per_atom": 0.59, "unenhanced_sommerfeld_coefficient_mJ_per_K2_per_mol_of_atoms": 1.38, "density_g_per_cm3": 5.31, "volume_Å3_per_atom": 23.33, "magnetic_order": "none", "dimensions_of_bonding": 3, "is_polar": false, "nearest_neighbours_Å": {"Cu–Ge": 2.41, "Sr–Ge": 3.34}, "neighbours": {"Sr": "6 Ge at 3.34 Å and 6 Cu at 3.34 Å", "Cu": "3 Ge at 2.41 Å and 6 Sr at 3.34 Å", "Ge": "3 Cu at 2.41 Å and 6 Sr at 3.34 Å"}, "lowest_mixture_of_other_formulas": [{"formula": "SrGe", "space_group": "Cmcm", "share_of_atoms": 0.667, "formation_energy_eV_per_atom": -0.721, "structure_is_from": "the Materials Project"}, {"formula": "Cu", "share_of_atoms": 0.333}], "energy_above_that_mixture_meV_per_atom": 21}, "structure": {"cell": {"a": 4.173, "c": 4.64}, "sites": [["Sr", "1a", 0, 0, 0], ["Cu", "1d", "1/3", "2/3", 0.5], ["Ge", "1f", "2/3", "1/3", 0.5]], "relaxed_in": "r²SCAN", "before_relaxation": {"source": "a calculated one from the Materials Project", "space_group": "P-6m2", "cell": {"a": 4.154, "c": 4.67}, "sites": [["Sr", "1a", 0, 0, 0], ["Cu", "1d", "1/3", "2/3", 0.5], ["Ge", "1f", "2/3", "1/3", 0.5]]}}, "notes_on_the_results": {"notes": ["Another structure of this formula, one built by analogy with a form of SrCuSi, in space group P6_3/mmc, lies 3 meV per atom below the crystal, which counts as a tie, and has nearly the same volume.", "No lower state came from starting with parallel or opposed spins."]}, "run_times": {"relaxation_and_ground_state": ["The learned potential PET-MAD, first guess at the structure, which DFT may not use (3 atoms): 11 s on 4 vCPUs (AMD EPYC).", "r²SCAN single point, 10 runs: from 4 s (3 atoms, 648 k-points, spin-polarised, light settings) to 31 s (6 atoms, 432 k-points, spin-polarised, light settings) on 4 vCPUs, summing to 1.8 min.", "r²SCAN relaxation, 2 runs (3 atoms): 10 s (648 k-points, 4 steps) and 33 s (3,840 k-points, 6 steps) on 4 vCPUs (Intel Xeon 6975P-C).", "r²SCAN single point with band energies (3 atoms, 900 k-points, bands at 248 k-points): 8 s on 4 vCPUs (Intel Xeon 6975P-C).", "Together these used 11 vCPU-minutes."]}}